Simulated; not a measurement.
{"formula": "Li2HfO3", "space_group": "C2/c", "property": "point defect", "of": {"defect": "interstitial H"}, "method": {"name": "HSE06 supercell at one k-point, with the atoms held where r²SCAN left them after a search in PBEsol, and corrected for its size", "program": "VASP 6.6.1, with our DFT code for the band gap and the permittivities, and pydefect 0.10.1 for the correction", "known_error": "Hydrogen's levels were 0.09 eV from measured ones on average in eight semiconductors, though in wide gaps it came out deep where a shallow state is also seen."}, "notes": ["Charges from +1 to −1 were calculated, in a supercell of 96 atoms whose images lie 10.7 Å apart. There, at one mean-value k-point, away from Γ, VASP relaxed twelve defect structures with PBEsol, and then, with r²SCAN, the best at each charge that the defect held. A relaxation stops, often at its first step in the second functional, once it is predicted to gain under 4 meV more in the first or 8 meV in the second, and that gain is counted. One that runs out of steps may have up to 50 meV left. The size correction (after Kumagai and Oba) uses a static permittivity of 19 to 47 by axis.", "Only its likeliest places were calculated, so a lower one may have been missed. Only the nearest neighbours are listed, so longer bonds may be left out.", "The remaining notes are on the crystal's structure and ground state.", "The gap in r²SCAN is typically 20 to 30% too narrow, by our tests."], "caution": "Some of these results are doubtful; see the notes after them.", "structure": {"cell": {"a": 5.363, "b": 8.967, "c": 5.359, "beta": 112.29}, "sites": [["Li", "4e", 0, 0.2407, 0.25], ["Li", "4e", 0, 0.9249, 0.25], ["Hf", "4e", 0, 0.5913, 0.25], ["O", "4c", 0.25, 0.25, 0], ["O", "8f", 0.2298, 0.4243, 0.5135]], "relaxed_in": "r²SCAN", "starting_structure": "a calculated one from the Materials Cloud three-dimensional crystals database, as copied in the data set Massive Atomic Diversity"}, "values": {"host_band_gap_eV": 6.02, "stable_charges": [1, -1], "transition_levels": [{"charges": "+1/-1", "above_valence_band_eV": 4.56, "below_conduction_band_eV": 1.46}]}, "ground_state": {"method": "r²SCAN", "program": "our DFT code", "energy_above_hull_meV_per_atom": 0, "magnetic_order": "none"}, "notes_on_the_results": {"notes": ["VASP then ran HSE06 on four of the defect's structures and on the perfect cell, with the atoms held. Those are the states that were stable in r²SCAN or might become so, and the hybrid hasn't tested any other charge. The valence-band top is the perfect cell's highest level, moved by r²SCAN's step from its k-point to the true top, and the gap of 6.0 eV is HSE06's by our DFT code. These values leave out spin–orbit coupling, which narrows the ground state's gap by 0.02 eV.", "As the Fermi level rises through the gap, the defect's charge goes from +1 to −1. (+1/−1) lies 4.56 eV above the valence-band top and 1.46 eV below the conduction-band bottom. It takes more than one electron at once (negative U), and there the charge 0 lies 1.34 eV higher.", "Counting from the valence-band top, the study from r²SCAN's energies, in the same gap, has (+1/−1) at 4.50 eV.", "At a charge of +1, it has 1 O at 0.96 Å. At a charge of −1, it has 3 Li at 1.82 to 1.93 Å, 1 Hf at 1.85 Å and 2 O at 2.09 to 2.22 Å.", "HSE06 often makes so wide a gap too narrow, by a few tenths of an eV or, in the widest, by over 2 eV, so levels may lie further from one edge or both than is given, and one just inside the true gap may be missed."]}, "run_times": {"this_property": ["Our DFT code, r²SCAN single point (12 atoms, 84 k-points): 6 s on 4 vCPUs (Intel Xeon 6975P-C).", "Our DFT code, HSE06 single point with band energies (12 atoms, 60 k-points, bands at 3 k-points): 42 s on 16 vCPUs (Intel Xeon).", "Our DFT code, r²SCAN single point with band energies (12 atoms, 180 k-points, bands at 4 k-points): 26 s on 4 vCPUs (Intel Xeon 6975P-C).", "Our DFT code, r²SCAN DFPT Γ-point phonons, permittivity and Born charges with their ground state (12 atoms, 84 k-points, further k-points of its own for the field's response): 33 s on 4 vCPUs (AMD EPYC 9R45).", "pydefect, finite-size charge corrections, 22 runs: 2 to 6 s each on 4 vCPUs, summing to 60 s.", "Its runs, timed or not, include those on the perfect crystal, and the semilocal search for the defect's structures."]}}